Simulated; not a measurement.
{"material": "Fm-3m Cu(111) on P6₃/mmc Zr(0001)", "family": "joints between two conductors", "design": {"substrate": "Zr", "film": "Cu", "fit": 1}, "method": "One abrupt interface between two stoichiometric slabs in vacuum, at 0 K, with the film strained to the substrate. Indices are on the axes of each space group's standard setting. Each crystal was relaxed beforehand in r²SCAN+rVV10 in VASP. The learned potential PET-MAD ranked its faces and endings, and with D3 chose the arrangement, and but for magnetic metals and some other magnets set the film's thinning and inner displacements and each slab's far face, which DFT holds as they are. r²SCAN+rVV10 in our DFT code (PAW, 480 eV, dipole correction) relaxed up to 6 Å on each side of the interface, and the same atoms of each slab alone, for up to three pairs of endings. The values are those of the pair with the highest work of separation less the cost of its two cuts, which is the potential's less what the bare slabs gain in DFT.", "check_against_measurements": {"summary": "The works were compared with published values for 30 pairs. The 6 pairs of solid elements, whose values rest on estimated surface energies, were 0.27 J/m² off (root mean square), but the 24 of a metal on a carbide, nitride or boride, mostly measured as liquid drops and then raised by 28% (the median by which the solid metals' calculated surface energies exceed their liquids' measured surface tensions), were 1.3 J/m² too high on average, and their differences hardly beat predicting none (1.15 against 1.26 J/m²). The work functions of 41 faces, nearly all of elements, were 0.31 eV off, and 0.11 eV too low on average. Works between other compounds, and the distance, are unchecked. About a fifth of the library was added after this comparison: most of its magnets, ordered alloys and semimetals, every crystal of over 24 atoms, and those with Pr, Nd or a noble gas.", "properties": {"work of separation": {"bar": "missed, with an error in a change of 1.18 J/m², against a bar of 0.45 and 1.44 for predicting no change", "least_change_taken_as_resolved": "1.45 J/m²"}, "contact potential": {"bar": "missed, with an error in a change of 0.41 eV, against a bar of 0.30 and 0.82 for predicting no change", "least_change_taken_as_resolved": "0.45 eV"}}}, "warnings": ["Nothing tests how far the two crystals would react in time, or whether this interface could be grown. Other faces, endings or oxygen contents can give very different values."], "substrate": {"formula": "Zr", "space_group": "P6_3/mmc", "lattice_lengths_A": [3.236, 3.236, 5.14], "face": "(0001)", "cells_in_the_ending": 1, "outer_planes_before_relaxing": "Zr, Zr at 2.6 Å", "bare_work_function_eV": 4.39}, "film": {"formula": "Cu", "space_group": "Fm-3m", "lattice_lengths_A": [3.569, 3.569, 3.569], "face": "(111)", "cells_in_the_ending": 1, "outer_planes_before_relaxing": "Cu, Cu at 2.1 Å", "note": "The lattice lengths are the unstrained crystal's, and the bare levels the strained film's.", "bare_work_function_eV": 5.07}, "fit": "7 cells of Cu(111) on 4 of Zr(0001), with [3-1-2] along [11-20], in 36.3 Å² and 62 atoms; the film is strained by −3.1% and −3.1% in the plane and +1.8% along its normal", "values": {"work_of_separation_J_per_m2": 3.77, "shortest_distance_across_A": 2.58, "contact_potential_eV": 0.69}, "standard_errors": {}, "definitions": {"work_of_separation_J_per_m2": "The energy to part the interface into two relaxed slabs, with the film still strained.", "shortest_distance_across_A": "The shortest distance between an atom of the substrate and one of the film.", "contact_potential_eV": "The film's work function less the substrate's, on the bare faces that join."}, "search": ["the learned potential PET-MAD, with D3's dispersion, relaxed 32 placings, and has a work of separation of 4.05 J/m² for this one", "Zr ends, before relaxing and in one cell of its face, in Zr, Zr at 2.6 Å"], "other_endings": [], "bonding": "shortest distance across 2.58 Å (Cu–Zr, the film's atom first); contacts within 1.17 times their covalent radii and 0.7 Å of both atoms' shortest: Cu–Zr 44.1 per nm² at 2.58–3.32 Å", "structure": {"cell_A": [[6.473, 0.0, 0.0], [-3.236, 5.605, 0.0], [0.0, 0.0, 36.0]], "symbols": "Zr Zr Zr Zr Zr Zr Zr Zr Zr Zr Zr Zr Zr Zr Zr Zr Zr Zr Zr Zr Cu Cu Cu Cu Cu Cu Cu Cu Cu Cu Cu Cu Cu Cu Cu Cu Cu Cu Cu Cu Cu Cu Cu Cu Cu Cu Cu Cu Cu Cu Cu Cu Cu Cu Cu Cu Cu Cu Cu Cu Cu Cu", "substrate_atoms": 20, "positions_from_the_learned_potential_A": [[1.61, 0.93, 6.54], [0.0, 1.87, 8.97], [1.62, 0.93, 11.58], [-0.0, 1.85, 14.17], [1.61, 0.93, 16.71], [-0.01, 3.74, 6.54], [-1.62, 4.67, 8.97], [-0.0, 3.74, 11.58], [-1.62, 4.67, 14.16], [-0.01, 3.71, 16.67], [4.84, 0.93, 6.54], [3.24, 1.87, 8.97], [4.85, 0.93, 11.58], [3.23, 1.85, 14.15], [4.84, 0.89, 16.66], [3.22, 3.74, 6.54], [1.62, 4.67, 8.97], [3.24, 3.74, 11.58], [1.61, 4.65, 14.14], [3.22, 3.7, 16.65], [2.89, 0.42, 29.46], [4.28, 0.15, 27.38], [3.81, 1.49, 25.32], [2.87, 0.43, 23.26], [4.29, 0.17, 21.17], [3.77, 1.57, 19.04], [-2.66, 5.23, 29.46], [-1.27, 4.96, 27.38], [1.5, 0.69, 25.32], [-2.69, 5.22, 23.24], [-1.26, 4.95, 21.22], [1.48, 0.68, 19.26], [-0.81, 3.62, 29.46], [0.58, 3.36, 27.38], [0.11, 4.7, 25.32], [-0.82, 3.63, 23.25], [0.57, 3.36, 21.1], [0.16, 4.81, 19.06], [1.5, 4.42, 29.46], [2.89, 4.16, 27.38], [2.42, 5.5, 25.32], [1.48, 4.42, 23.22], [2.89, 4.16, 21.12], [2.48, 5.45, 18.99], [3.35, 2.82, 29.46], [4.74, 2.56, 27.38], [-2.2, 3.9, 25.32], [3.33, 2.83, 23.24], [4.74, 2.57, 21.15], [-2.09, 3.92, 19.02], [5.2, 1.22, 29.46], [0.12, 0.95, 27.38], [-0.35, 2.29, 25.32], [5.17, 1.23, 23.26], [0.08, 0.97, 21.2], [-0.36, 2.25, 18.97], [1.04, 2.02, 29.46], [2.43, 1.75, 27.38], [1.96, 3.1, 25.32], [1.02, 2.04, 23.24], [2.42, 1.78, 21.19], [1.9, 3.09, 18.93]], "relaxed_positions_A": [[1.61, 0.93, 6.54], [0.0, 1.87, 8.97], [1.62, 0.93, 11.58], [0.01, 1.85, 14.16], [1.6, 0.94, 16.71], [-0.01, 3.74, 6.54], [-1.62, 4.67, 8.97], [0.0, 3.74, 11.58], [-1.61, 4.67, 14.17], [0.02, 3.72, 16.65], [4.84, 0.93, 6.54], [3.24, 1.87, 8.97], [4.85, 0.93, 11.58], [3.22, 1.85, 14.16], [4.85, 0.92, 16.64], [3.22, 3.74, 6.54], [1.62, 4.67, 8.97], [3.24, 3.74, 11.58], [1.62, 4.66, 14.14], [3.22, 3.72, 16.65], [2.88, 0.43, 29.52], [4.27, 0.16, 27.44], [3.8, 1.5, 25.38], [2.88, 0.43, 23.29], [4.28, 0.18, 21.16], [3.75, 1.57, 19.02], [-2.67, 5.23, 29.52], [-1.28, 4.96, 27.44], [1.49, 0.7, 25.38], [-2.67, 5.23, 23.29], [-1.26, 4.95, 21.24], [1.48, 0.68, 19.27], [-0.82, 3.63, 29.52], [0.57, 3.36, 27.44], [0.1, 4.7, 25.38], [-0.82, 3.62, 23.28], [0.58, 3.36, 21.13], [0.15, 4.8, 19.06], [1.49, 4.43, 29.52], [2.88, 4.16, 27.44], [2.41, 5.5, 25.38], [1.49, 4.43, 23.25], [2.89, 4.16, 21.13], [2.47, 5.45, 18.99], [3.34, 2.83, 29.52], [4.73, 2.56, 27.44], [-2.21, 3.9, 25.38], [3.35, 2.84, 23.27], [4.74, 2.56, 21.15], [-2.1, 3.92, 19.05], [5.19, 1.23, 29.52], [0.1, 0.96, 27.44], [-0.36, 2.3, 25.38], [5.18, 1.23, 23.28], [0.09, 0.97, 21.22], [-0.36, 2.24, 18.98], [1.03, 2.03, 29.52], [2.42, 1.76, 27.44], [1.95, 3.1, 25.38], [1.03, 2.04, 23.29], [2.43, 1.78, 21.22], [1.9, 3.09, 18.96]], "largest_force_eV_per_A": 0.014}, "run_times": ["structure search with the learned potential PET-MAD and D3 (62 atoms): 74 s on 16 vCPUs (AMD EPYC).", "r²SCAN+rVV10 relaxation of a slab in our DFT code, 3 runs (20 to 62 atoms): 23 to 414 s each on 16 vCPUs (AMD EPYC, Intel Xeon).", "r²SCAN+rVV10 single point of a slab in our DFT code, 3 runs (20 to 62 atoms): 10 to 147 s each on 16 vCPUs (AMD EPYC, Intel Xeon)."]}